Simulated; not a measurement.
{"guest": "C", "face": "Mo(110)", "about": "C on the face and between the atoms under it. That bears on whether it gathers at the face of a growing film of Mo, or is buried in it. The face was cut from the crystal with a = 3.15 Å.", "coverage": "1 C atom in the cell, or 1.8 on each nm²", "method": "Plane-wave PAW DFT in VASP 6.6.1, with its usual datasets at 450 eV. rev-vdW-DF2 made the structures, from the proposals of the learned potential PET-MAD. RPBE, BEEF-vdW and r²SCAN+rVV10 are single points on those, with all lengths scaled to each one's own lattice. The face is an ideal one, in a small cell with no other defect, and energies are electronic unless they say otherwise. The slab is Mo48, 11.1 Å thick with its lowest 16 atoms held, in a cell of 0.56 nm² by 24.6 Å. Its k-mesh is 3×3 for structures and 5×5 for energies, which are extrapolated from a Gaussian smearing of 0.2 eV, and have a dipole correction. The slab's runs have no spin, and each state was tested for a magnet from one start in rev-vdW-DF2. Against rev-vdW-DF2's, lengths are +0.9% in RPBE, +0.6% in BEEF-vdW, +0.0% in r²SCAN+rVV10. A depth is measured from the surface that a ball of radius 4 Å traces as it rolls over the film's nuclei. An atom is on the face where that is negative, shallow down to 2.15 Å, and deep from there to 4.3 Å.", "search": "PET-MAD relaxed 57 starts of the atom, on the face and under it, and found 6 minima that leave the other atoms on their sites. DFT relaxed the lowest few of each zone. A zone's state is the lowest that ended there. Any structure in which whole planes of the film had slid was set aside, even if lower, since these values are for the unfaulted film. PET-MAD then tried 8 bands between near minima, and 48 pushes of the atom. A top is the highest saddle that DFT converged on the lowest route that was found between two states, and was followed down on both sides. A route may begin at any site on the face whose depth is less than −0.8 Å, since moves along the face are taken to be easier. A lower state or route may exist, and a hop this near the face needn't have the bulk's barrier. Last, as a test, each buried state with a film atom over 0.6 Å off its clean site was shaken at random, by about 0.08 Å an atom, and relaxed again. One such shake can miss an unstable state.", "known_errors": ["Our check against measurements, mostly quoted ones, had only lone atoms in pure metals, with no halogen and only two on a lattice site. It added the interstitials' zero-point energies. For the deepest H's energy against the enthalpy of solution in the bulk, in 14 cases (H), rev-vdW-DF2 was off by a mean 0.11 eV (24% of their mean size), and by 21% in the changes between them, which met our mark. The first figure is 42% in RPBE, 52% in BEEF-vdW and 23% in r²SCAN+rVV10. For the face's state against the deepest, beside the enthalpy of segregation, in 15 cases (C, S, Si and H), rev-vdW-DF2 was off by a mean 0.29 eV (23% of their mean size), and by 56% in the changes between them, which missed our mark. The first figure is 25% in RPBE, 25% in BEEF-vdW and 30% in r²SCAN+rVV10. Those on a lattice site were off by 0.70 eV (50%) and 0.75 eV (79%), against measurements that we had marked beforehand as weak.", "For the barriers against measured ones, most of which are of diffusion in the bulk and were set beside the inner hop's, in 15 cases (C, H, N and O), rev-vdW-DF2 was off by a mean 0.24 eV (18% of their mean size), and by 34% in the changes between them, which missed our mark. The first figure is 17% in RPBE, 19% in BEEF-vdW and 19% in r²SCAN+rVV10.", "In random samples, the differences between a case's states and tops moved by a mean 0.01 eV (1% of their mean size) and at most 0.10 eV, in 174 cases, with two more k-points each way in rev-vdW-DF2. Lone atoms' formation energies then moved by a mean 0.01 eV (1% of their mean size) and at most 0.14 eV, in 171 cases. The Bader charges' grid wasn't tested.", "Our DFT code, a second code with its own datasets, differed on the energies between states and tops by a mean 0.02 eV (1% of their mean size) and at most 0.14 eV, in 122 cases, and in r²SCAN+rVV10 by a mean 0.02 eV (1% of their mean size) and at most 0.15 eV, in 122 cases. It didn't repeat the formation energies.", "On lattice sites, a larger slab moved those differences in rev-vdW-DF2 by a mean 0.11 eV (13% of their mean size) and at most 0.53 eV, in 18 cases, and the formation energies by a mean 0.09 eV (5% of their mean size) and at most 0.59 eV, in 20 cases.", "Between the atoms, a larger slab moved those differences in rev-vdW-DF2 by a mean 0.08 eV (4% of their mean size) and at most 0.37 eV, in 9 cases, and the formation energies by a mean 0.05 eV (4% of their mean size) and at most 0.20 eV, in 9 cases.", "With three times the starts, on the same potential, 1 of 119 states and 1 of 15 tops were new or over 0.05 eV lower."], "states": {"on the face": {"formation_energy_eV": {"from": "CH4 less 2 H2, in the gas", "rev-vdW-DF2": 1.07, "RPBE": 1.37, "BEEF-vdW": 1.14, "r²SCAN+rVV10": 1.14, "range": "0.30 eV, 25% of their mean size", "signs": "agree"}, "in_rev-vdW-DF2": {"depth_Å": -1.43, "height_over_the_clean_face's_outermost_atoms_Å": 1.13, "nearest_neighbours_Å": {"Mo": [1.98, 1.98, 2.4, 2.4]}, "bader_charge_e": -1.08, "largest_move_of_a_film_atom_Å": 0.11, "strain_energy_of_the_film_without_its_guests_on_the_structures_mesh_eV": 0.19, "wavenumbers_cm-1": "179 552 585", "it_and_its_neighbours_Å": "C 0.00 0.00 1.13; Mo 1.34 -0.95 0.02; Mo -1.34 0.95 0.02; Mo 1.25 1.77 0.09; Mo -1.25 -1.77 0.09"}}, "shallow": {"formation_energy_eV": {"from": "CH4 less 2 H2, in the gas", "rev-vdW-DF2": 1.67, "RPBE": 2.05, "BEEF-vdW": 1.82, "r²SCAN+rVV10": 1.85, "range": "0.38 eV, 21% of their mean size", "signs": "agree"}, "energy_over_that_on_the_face_eV": {"rev-vdW-DF2": 0.6, "RPBE": 0.69, "BEEF-vdW": 0.68, "r²SCAN+rVV10": 0.71, "range": "0.11 eV, 16% of their mean size", "signs": "agree"}, "in_rev-vdW-DF2": {"depth_Å": 0.61, "height_over_the_clean_face's_outermost_atoms_Å": -0.8, "nearest_neighbours_Å": {"Mo": [1.95, 2.05, 2.14, 2.14, 2.21, 2.21]}, "bader_charge_e": -1.35, "largest_move_of_a_film_atom_Å": 0.73, "strain_energy_of_the_film_without_its_guests_on_the_structures_mesh_eV": 1.42, "wavenumbers_cm-1": "494 518 781", "it_and_its_neighbours_Å": "C 0.00 0.00 -0.80; Mo -0.80 -1.14 0.57; Mo 0.81 1.15 -2.29; Mo -0.59 1.90 -0.02; Mo 1.99 0.08 -0.02; Mo -1.82 0.09 -2.04; Mo 0.70 -1.69 -2.04"}}, "deep": {"formation_energy_eV": {"from": "CH4 less 2 H2, in the gas", "rev-vdW-DF2": 2.25, "RPBE": 2.61, "BEEF-vdW": 2.38, "r²SCAN+rVV10": 2.54, "range": "0.36 eV, 15% of their mean size", "signs": "agree"}, "energy_over_that_on_the_face_eV": {"rev-vdW-DF2": 1.18, "RPBE": 1.25, "BEEF-vdW": 1.24, "r²SCAN+rVV10": 1.39, "range": "0.21 eV, 17% of their mean size", "signs": "agree"}, "in_rev-vdW-DF2": {"depth_Å": 2.99, "height_over_the_clean_face's_outermost_atoms_Å": -3.2, "nearest_neighbours_Å": {"Mo": [1.97, 1.98, 2.16, 2.16, 2.17, 2.17]}, "bader_charge_e": -1.4, "largest_move_of_a_film_atom_Å": 0.52, "strain_energy_of_the_film_without_its_guests_on_the_structures_mesh_eV": 1.59, "wavenumbers_cm-1": "518 537 859", "it_and_its_neighbours_Å": "C 0.00 0.00 -3.20; Mo 0.82 1.16 -4.56; Mo -0.78 -1.10 -1.75; Mo -1.85 0.04 -4.30; Mo 0.65 -1.73 -4.30; Mo 1.87 0.01 -2.09; Mo -0.62 1.77 -2.09"}}}, "barriers": {"rates": "By transition-state theory for one atom, at kT/h over the highest in free energy of the top and the two states, with no tunnelling or count of equivalent paths. Only that atom vibrates, harmonically and as in rev-vdW-DF2, with modes under 50 cm⁻¹ raised to that. At a top it has the two modes across its own motion.", "°C": [200, 300, 400], "from the face to the shallow state": {"route": "PET-MAD's route has 1 saddle.", "inward": {"barrier_eV": {"rev-vdW-DF2": 1.63, "RPBE": 1.67, "BEEF-vdW": 1.68, "r²SCAN+rVV10": 1.8, "range": "0.17 eV, 10% of their mean size"}, "rev-vdW-DF2_zero_point_change_to_the_top_eV": -0.01, "rev-vdW-DF2_prefactor_at_300_°C_per_s": "4.3e+12", "log10_rate_constant_per_s": {"rev-vdW-DF2": [-4.6, -1.6, 0.6], "RPBE": [-5.0, -1.9, 0.2], "BEEF-vdW": [-5.1, -2.0, 0.2], "r²SCAN+rVV10": [-6.4, -3.1, -0.7], "range": [1.8, 1.5, 1.3]}}, "outward": {"barrier_eV": {"rev-vdW-DF2": 1.03, "RPBE": 0.98, "BEEF-vdW": 1.0, "r²SCAN+rVV10": 1.09, "range": "0.11 eV, 11% of their mean size"}, "rev-vdW-DF2_zero_point_change_to_the_top_eV": -0.04, "rev-vdW-DF2_prefactor_at_300_°C_per_s": "9.2e+12", "log10_rate_constant_per_s": {"rev-vdW-DF2": [2.4, 4.3, 5.6], "RPBE": [2.9, 4.7, 6.0], "BEEF-vdW": [2.7, 4.5, 5.8], "r²SCAN+rVV10": [1.7, 3.7, 5.1], "range": [1.2, 1.0, 0.9]}}, "top_in_rev-vdW-DF2": {"depth_Å": -0.09, "height_over_the_clean_face's_outermost_atoms_Å": -0.25, "nearest_neighbours_Å": {"Mo": [1.97, 1.97, 2.01, 2.1]}, "bader_charge_e": -1.21, "largest_move_of_a_film_atom_Å": 0.44, "strain_energy_of_the_film_without_its_guests_on_the_structures_mesh_eV": 1.32, "wavenumbers_cm-1": "518 634", "it_and_its_neighbours_Å": "C 0.00 0.00 -0.25; Mo 1.89 -0.47 0.09; Mo -1.07 1.62 0.09; Mo -1.13 -1.59 0.24; Mo 0.42 0.59 -2.22"}, "minima_on_its_two_sides_in_rev-vdW-DF2": {"outer": {"is": "on the face", "depth_Å": -1.43, "eV_against_the_top_on_the_structures_mesh": -1.61}, "inner": {"is": "shallow", "depth_Å": 0.63, "eV_against_the_top_on_the_structures_mesh": -1.05}}}, "from the shallow state to the deep state": {"route": "PET-MAD's route has 2 saddles, of which DFT tried the highest 2.", "inward": {"barrier_eV": {"rev-vdW-DF2": 2.09, "RPBE": 2.04, "BEEF-vdW": 2.04, "r²SCAN+rVV10": 2.26, "range": "0.22 eV, 10% of their mean size"}, "rev-vdW-DF2_zero_point_change_to_the_top_eV": -0.03, "rev-vdW-DF2_prefactor_at_300_°C_per_s": "8.1e+12", "log10_rate_constant_per_s": {"rev-vdW-DF2": [-9.1, -5.2, -2.5], "RPBE": [-8.5, -4.7, -2.1], "BEEF-vdW": [-8.5, -4.8, -2.1], "r²SCAN+rVV10": [-10.9, -6.7, -3.8], "range": [2.4, 2.0, 1.7]}}, "outward": {"barrier_eV": {"rev-vdW-DF2": 1.51, "RPBE": 1.48, "BEEF-vdW": 1.48, "r²SCAN+rVV10": 1.58, "range": "0.10 eV, 7% of their mean size"}, "rev-vdW-DF2_zero_point_change_to_the_top_eV": -0.04, "rev-vdW-DF2_prefactor_at_300_°C_per_s": "8.7e+12", "log10_rate_constant_per_s": {"rev-vdW-DF2": [-2.8, 0.0, 1.9], "RPBE": [-2.5, 0.2, 2.2], "BEEF-vdW": [-2.5, 0.3, 2.2], "r²SCAN+rVV10": [-3.5, -0.6, 1.4], "range": [1.0, 0.9, 0.8]}}, "top_in_rev-vdW-DF2": {"depth_Å": 2.34, "height_over_the_clean_face's_outermost_atoms_Å": -2.64, "nearest_neighbours_Å": {"Mo": [2.0, 2.0, 2.0, 2.02]}, "bader_charge_e": -1.26, "largest_move_of_a_film_atom_Å": 0.38, "strain_energy_of_the_film_without_its_guests_on_the_structures_mesh_eV": 1.85, "wavenumbers_cm-1": "651 666", "it_and_its_neighbours_Å": "C 0.00 0.00 -2.64; Mo 1.07 1.51 -1.89; Mo -1.84 0.57 -2.11; Mo 1.16 -1.55 -2.11; Mo -0.46 -0.65 -4.49"}, "minima_on_its_two_sides_in_rev-vdW-DF2": {"outer": {"is": "shallow", "depth_Å": 1.98, "eV_against_the_top_on_the_structures_mesh": -1.18}, "inner": {"is": "deep", "depth_Å": 2.99, "eV_against_the_top_on_the_structures_mesh": -1.55}}}}, "run_times": ["rev-vdW-DF2 single points on a crystal at several volumes in VASP (1 atoms): 353 s on 16 vCPUs (AMD EPYC).", "RPBE single points on a crystal at several volumes in VASP (1 atoms): 25 s on 16 vCPUs (AMD EPYC).", "BEEF-vdW single points on a crystal at several volumes in VASP (1 atoms): 420 s on 16 vCPUs (AMD EPYC).", "r²SCAN+rVV10 single points on a crystal at several volumes in VASP (1 atoms): 94 s on 16 vCPUs (AMD EPYC).", "a search with the learned potential PET-MAD, 6 runs (48 to 49 atoms): 30 to 371 s each on 16 vCPUs (AMD EPYC, Intel Xeon).", "rev-vdW-DF2 relaxation of a slab in VASP, with the learned potential PET-MAD choosing the steps, 8 runs (48 to 49 atoms): 572 to 1,611 s each on 16 vCPUs (AMD EPYC).", "rev-vdW-DF2 single point on a slab in VASP, with Bader's charges by critic2, 6 runs (48 to 49 atoms): 693 to 1,920 s each on 16 vCPUs (AMD EPYC).", "RPBE, BEEF-vdW and r²SCAN+rVV10 single points on a slab in VASP, 6 runs (48 to 49 atoms): 3,386 to 5,044 s each on 16 vCPUs (AMD EPYC, Intel Xeon).", "rev-vdW-DF2 test for spin in VASP (48 atoms): 1,898 s on 16 vCPUs (AMD EPYC).", "rev-vdW-DF2 test for spin, force constants of a guest, and single point without it in VASP, 5 runs (49 atoms): 2,868 to 4,085 s each on 16 vCPUs (AMD EPYC, Intel Xeon).", "rev-vdW-DF2 search for a saddle in VASP, with the learned potential PET-MAD choosing the steps, 3 runs (49 atoms): 1,171 to 4,290 s each on 16 vCPUs (AMD EPYC, Intel Xeon).", "rev-vdW-DF2 relaxations from a saddle's two sides in VASP, with the learned potential PET-MAD choosing the steps, 2 runs (49 atoms): 2,613 to 4,223 s each on 16 vCPUs (AMD EPYC).", "rev-vdW-DF2 relaxation of a molecule, and its single points in four functionals, in VASP, 2 runs (2 to 5 atoms): 132 to 153 s each on 16 vCPUs (AMD EPYC)."]}